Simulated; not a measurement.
{"formula": "AgCuS", "space_group": "Fddd", "property": "electric field gradients and quadrupole couplings", "method": {"name": "r²SCAN", "program": "dft", "known_error": "In our tests on 74 crystals, 83 quadrupole couplings of various elements lay typically 10% from the measured ones, and within 25% four times in five, though small ones can be far off."}, "notes": ["The gradients are for atoms at rest. Vzz is the tensor's principal value of largest size. A coupling is the size of eQVzz/h, for the isotope's tabulated quadrupole moment Q (Stone, IAEA, INDC(NDS)-0833, 2021).", "The remaining notes are on the crystal's structure and ground state.", "r²SCAN puts Cu's and Ag's filled d levels too high, so such a compound's gap is typically 0.6 to 1.1 eV too narrow, and can close."], "caution": "The crystal's structure or ground state is in some doubt; see the notes after the results.", "structure": {"origin_choice": 2, "cell": {"a": 9.049, "b": 9.897, "c": 10.071}, "sites": [["Ag", "16g", 0.125, 0.125, 0.4655], ["Cu", "16c", 0, 0, 0], ["S", "16e", 0.3854, 0.125, 0.125]], "relaxed_in": "r²SCAN", "starting_structure": "a calculated one from the Alexandria database"}, "values": {"sites": {"Ag": {"Vzz_1e21_V_per_m2": -3.24, "asymmetry": 0.4}, "Cu": {"Vzz_1e21_V_per_m2": -8.52, "asymmetry": 0.15, "Vzz_axis": "towards a neighbouring S", "isotope": "63Cu", "quadrupole_coupling_size_MHz": 45.3, "highest_NQR_line_MHz": 22.8}, "S": {"Vzz_1e21_V_per_m2": 4.31, "asymmetry": 0.31, "isotope": "33S", "quadrupole_coupling_size_MHz": 7.24, "highest_NQR_line_MHz": 3.68}}}, "ground_state": {"method": "r²SCAN", "program": "dft", "energy_above_hull_meV_per_atom": 58, "magnetic_order": "none"}, "notes_on_the_results": {"notes": ["By Löwdin's projections, Cu's d orbitals hold 9.77 electrons, and dxy + dx²−y² − (dxz + dyz)/2 − dz² is +0.17, with z along the axis of Vzz. These counts move charge from anions to cations, so they compare only between sites with like neighbours, and to about 0.03 electron. A positive imbalance makes Vzz more positive, but uneven p orbitals, which aren't counted, often outweigh it.", "The remaining notes are on the crystal's structure and ground state.", "Another structure of this formula, one from the Materials Project in space group Pnma, lies 41 meV per atom below the crystal."]}, "run_times": {"this_property": ["r²SCAN single point with electric field gradients (12 atoms, 6×6×6 k-mesh): 41 s on 4 vCPUs (Intel Xeon).", "r²SCAN single point (12 atoms, 6×6×6 k-mesh): 61 s on 4 vCPUs (Intel Xeon).", "Together these used 6.8 vCPU-minutes."]}}